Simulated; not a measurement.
{"title": "Al(CH₃)₃(g) → Al(CH₃)₂* + CH₃*, at an adatom and the nearest rest atom (bare Si and bare Si) on Si(111)-2×2 with adatoms", "sort": "dissociative adsorption", "process": "epitaxy on Si from the vapour, or its doping, pretreatment or contamination", "equation": "Al(CH₃)₃(g) → Al(CH₃)₂* + CH₃*", "surface": "Si(111)-2×2 with adatoms: one adatom over a second-layer atom (the T4 site) and one rest atom in each 2×2 unit, as a model of the clean face's larger reconstruction. It is clean. The site is an adatom and the nearest rest atom (Si and Si), which are bare. In the equation, * marks a group on the surface.", "molecules": ["trimethylaluminium"], "series": [{"series": "dissociative adsorption, as the reaction changes (crystal: Si; face: (111)-2×2 with adatoms; cover of the other sites: none; at an adatom and the nearest rest atom (bare Si and bare Si))", "what_changes": "the reaction", "here": "Al(CH₃)₃(g) → Al(CH₃)₂* + CH₃*"}, {"series": "dissociative adsorption, as the crystal changes (reaction: Al(CH₃)₃(g) → Al(CH₃)₂* + CH₃*; face: (111)-2×2 with adatoms; cover of the other sites: none; site: an adatom and the nearest rest atom)", "what_changes": "the crystal", "here": "Si, at an adatom and the nearest rest atom (bare Si and bare Si)"}], "method": {"slab": "The slab has 8 atomic layers, and was built at the bulk's r²SCAN+rVV10 lattice constants. Its lowest two layers are held, as is the underside's ending of H. The top's reconstruction and cover were chosen, and weren't tested against others. For this record DFT relaxed all but the 36 held atoms of the slab's 111 (Si₉₉H₁₂), in a periodic cell of 13.31 by 13.31 Å at 60° (1.54 nm²) that is 30 Å high.", "dft": "Plane-wave PAW DFT in our DFT code, with a cutoff of 510 eV (around which the plane waves fade out), a 2×2 mesh of k-points shifted from Γ by 0.5 and 0.5 of a step, Gaussian smearing of 0.02 eV and a dipole correction. Each gas is one molecule in a box, at the same cutoff. Structures were converged on r²SCAN+rVV10's own forces, to 0.03 eV/Å unless a doubt says otherwise, by our optimiser, in which a learned potential only chooses the next point. Each energy is then a single point with a search for lower electronic states, magnetic ones included. The values in HSE06-D3(BJ), rev-vdW-DF2 and RPBE are such single points on r²SCAN+rVV10's structures, and not those methods' own minima or saddles. RPBE has no dispersion term, so can put a state that dispersion binds, as it does a large adsorbed molecule, far too high.", "search": "Paths were searched with the potential PET-MAD (PET-MAD-S 1.6, learned from r²SCAN without spin), with D3(BJ) added. From 4 choices of reacting atoms it relaxed 103 poses with the bonds half made, tried to climb from 12 of them to saddles, and drove the bonds from 10 other starts, and found 7 paths, repeats included. The choices were of these sorts: Al(CH₃)₂ goes to the Si adatom and CH₃ to the Si rest atom; Al(CH₃)₂ goes to the Si rest atom and CH₃ to the Si adatom. One of the lowest paths was then tried in DFT. Each saddle has a negative curvature in DFT, and was followed down on both sides. A lower path, or another reaction altogether, may exist. Any barrier between the gas and the path's start wasn't searched for in DFT. For the product, DFT also began from a like step's form, with this step's elements put in and relaxed on a learned potential.", "zero_point_terms": "They are harmonic, from the vibrations of 18 atoms at and around the reacting bonds, with all the others held. Each is for r²SCAN+rVV10's own states, and needn't suit a method whose value is between others. None is given for a value whose free molecule isn't wholly among those atoms.", "warnings": "The optimiser's points go through the program's interface for dynamics, which can warn of a trajectory's energy whenever the search jumps to an unrelated structure. A real change of electronic state at a given structure shows against its single point, and is then listed as a doubt."}, "known_errors": ["This sort of step missed our check against measurements. Against 3 measured activation energies of hydrides' and HCl's sticking on Si(001) and Ge(001), with zero-point terms added and the lowest of our mechanisms for each, r²SCAN+rVV10 was off by 0.33 eV on average (98% of their mean size), and too low in each. On the same structures the error was 0.26 eV (77%) in HSE06-D3(BJ), 0.21 eV (62%) in rev-vdW-DF2, 0.19 eV (57%) in RPBE. An apparent activation energy of sticking is only a rough measure of the saddle's energy from the gas.", "In 94 random steps of this kind, a second search with two to four times the tries found a path more than 0.1 eV lower, or one with no barrier, in 6, where barriers averaged 1.0 eV. Six slower ones hadn't ended, and neither search can find a mechanism that wasn't among its routes.", "On our structures, mostly of non-metals, VASP's single points repeated 133 of r²SCAN+rVV10's barriers to 0.008 eV on average (1% of their mean size), and 159 reaction energies to 0.012 eV (1%). A finer k-mesh moved such values by under 0.01 eV on average (under 1%), and by 0.17 eV at most.", "Energies are electronic ones, extrapolated to no smearing, with no zero-point, thermal or entropy terms and no spin–orbit coupling. They hold for this slab and coverage, and the slab's size wasn't varied for this case."], "reacting_bonds": {"site_and_mechanism": "Al(CH₃)₂ goes to the Si rest atom and CH₃ to the Si adatom", "bonds_to_form": ["Al112–Si3", "C113–Si110"], "bonds_to_break": ["Al112–C113"], "bonds_free_to_break_or_stay": ["Si110–Si4"]}, "outcome": "One saddle was found on the path.", "values": [{"quantity": "barrier", "definition": "The energy of the saddle less that of the path's start.", "eV": {"r²SCAN+rVV10": 0.2, "HSE06-D3(BJ)": 0.18, "rev-vdW-DF2": 0.23, "RPBE": 0.21}, "agreement": "The slab's 3 methods with dispersion span 0.05 eV, or 25% of r²SCAN+rVV10's value.", "zero_point_term_to_add_eV": {"r²SCAN+rVV10": -0.01}}, {"quantity": "saddle's energy from the gas", "definition": "The energy of the saddle less that of the reactants apart. It's negative where the saddle lies below the gas's level.", "eV": {"r²SCAN+rVV10": -0.95, "HSE06-D3(BJ)": -1.09, "rev-vdW-DF2": -0.84, "RPBE": -0.09}, "agreement": "The slab's 3 methods with dispersion agree on the sign, and span 0.25 eV, or 26% of r²SCAN+rVV10's value. RPBE, without dispersion, has the same sign as r²SCAN+rVV10."}, {"quantity": "reverse barrier", "definition": "The energy of the saddle less that of the path's end.", "eV": {"r²SCAN+rVV10": 1.37, "HSE06-D3(BJ)": 1.49, "rev-vdW-DF2": 1.26, "RPBE": 1.38}, "agreement": "The slab's 3 methods with dispersion span 0.23 eV, or 17% of r²SCAN+rVV10's value.", "zero_point_term_to_add_eV": {"r²SCAN+rVV10": -0.07}}, {"quantity": "adsorption energy", "definition": "The energy of the path's start less that of the reactants apart. It's negative where the gas binds, before it reacts. Only places near the reacting sites were searched.", "eV": {"r²SCAN+rVV10": -1.15, "HSE06-D3(BJ)": -1.27, "rev-vdW-DF2": -1.07, "RPBE": -0.3}, "agreement": "The slab's 3 methods with dispersion agree on the sign, and span 0.20 eV, or 17% of r²SCAN+rVV10's value. RPBE, without dispersion, has the same sign as r²SCAN+rVV10."}, {"quantity": "reaction energy", "definition": "The energy of the path's end less that of the reactants apart. It's negative where the step releases energy. The product is the minimum in which this path ends, and may not be the lowest.", "eV": {"r²SCAN+rVV10": -2.32, "HSE06-D3(BJ)": -2.58, "rev-vdW-DF2": -2.1, "RPBE": -1.46}, "agreement": "The slab's 3 methods with dispersion agree on the sign, and span 0.48 eV, or 21% of r²SCAN+rVV10's value. RPBE, without dispersion, has the same sign as r²SCAN+rVV10."}, {"quantity": "reaction energy to the lowest product found", "definition": "The same equation's energy, to the lowest product found, which DFT relaxed from a form that this or a like step had reached. This case's series take this value. Its route or site, before it relaxed: Al(CH₃)₂ goes to the Si adatom and CH₃ to the Si rest atom. In it Si3 is bonded to C113, Si15, Si14 and Si17; Si4 is bonded to Si13, Si18, Si16, Al112 and Si110; Si110 is bonded to Si2, Si6, Al112, Si16 and Si4; Al112 is bonded to C117, C121, Si110 and Si4; C113 is bonded to H115, H116, H114 and Si3.", "eV": {"r²SCAN+rVV10": -2.38, "HSE06-D3(BJ)": -2.61, "rev-vdW-DF2": -2.18, "RPBE": -1.45}, "agreement": "The slab's 3 methods with dispersion agree on the sign, and span 0.43 eV, or 18% of r²SCAN+rVV10's value. RPBE, without dispersion, has the same sign as r²SCAN+rVV10."}], "rate_constants": {"about": "log₁₀ of rates in s⁻¹ over one saddle at one site, by harmonic transition-state theory. Each takes its method's energies, and r²SCAN+rVV10's quantum vibrations of the atoms that the zero-point terms cover, with those under 50 cm⁻¹ raised to that. The spread is that of the methods with dispersion. It isn't the whole error, since tunnelling, other paths, anharmonic motion and the other atoms' entropy are left out. None is given where a barrier is too low for the theory, or from a molecule that the method binds by under 3kT. They haven't been checked against measurements, and aren't rates of growth or etching.", "tables": [{"of": "From the path's start over the saddle. The molecule can desorb instead, so this doesn't rank gases by how readily they react.", "rates": [{"celsius": 400, "log10_per_second": {"r²SCAN+rVV10": 11.1, "HSE06-D3(BJ)": 11.3, "rev-vdW-DF2": 10.9, "RPBE": 11.0}, "spread_in_decades": 0.4}, {"celsius": 600, "log10_per_second": {"r²SCAN+rVV10": 11.5, "HSE06-D3(BJ)": 11.6, "rev-vdW-DF2": 11.3, "RPBE": 11.4}, "spread_in_decades": 0.3}, {"celsius": 800, "log10_per_second": {"r²SCAN+rVV10": 11.7, "HSE06-D3(BJ)": 11.8, "rev-vdW-DF2": 11.6, "RPBE": 11.7}, "spread_in_decades": 0.2}, {"celsius": 1000, "log10_per_second": {"r²SCAN+rVV10": 11.9, "HSE06-D3(BJ)": 11.9, "rev-vdW-DF2": 11.8, "RPBE": null}, "spread_in_decades": 0.1}]}, {"of": "Backwards from the path's end over the saddle.", "rates": [{"celsius": 400, "log10_per_second": {"r²SCAN+rVV10": 3.1, "HSE06-D3(BJ)": 2.2, "rev-vdW-DF2": 4.0, "RPBE": 3.1}, "spread_in_decades": 1.8}, {"celsius": 600, "log10_per_second": {"r²SCAN+rVV10": 5.4, "HSE06-D3(BJ)": 4.8, "rev-vdW-DF2": 6.1, "RPBE": 5.4}, "spread_in_decades": 1.3}, {"celsius": 800, "log10_per_second": {"r²SCAN+rVV10": 6.9, "HSE06-D3(BJ)": 6.4, "rev-vdW-DF2": 7.4, "RPBE": 6.9}, "spread_in_decades": 1.0}, {"celsius": 1000, "log10_per_second": {"r²SCAN+rVV10": 7.9, "HSE06-D3(BJ)": 7.4, "rev-vdW-DF2": 8.4, "RPBE": 7.9}, "spread_in_decades": 1.0}]}]}, "states": {"about": "All of these are r²SCAN+rVV10's, unless a key names another method. An atom's number is its place in the cell, and a bonded neighbour is any atom within about 1.3 times the sum of the covalent radii, which at a saddle can be a mere contact. Energies count from the surface before the step, with any arriving gas far away. An imaginary wavenumber is from DFT's curvature along a direction that the optimiser's model gave, so its size is a lower limit. Stiff vibrations are the harmonic ones above 1300 cm⁻¹, of the atoms around the reacting bonds alone. Bader's charges are left out where their basins were doubtful, and on a slab with covalent bonds between like atoms, where their signs can mislead. Löwdin's are on another scale, and are too positive by the electrons that their orbitals miss, as their mean shows. A slab's gap and edges are those of the whole thin slab at its k-points, surface states and underside included, so they aren't the material's own. Those points omit Γ, so they can overstate even the slab's gap, and serve only to compare states. Where a molecule has no bound empty level, its LUMO is a state of its box. The dipole is the whole cell's, and is positive where its positive end is on top.", "in_order": [{"state": "the surface before the step", "is": "a minimum", "lengths_Å": {"Si110–Si4": 2.47}, "bonded_neighbours_Å": {"Si3": "Si15 2.35, Si17 2.35, Si14 2.35", "Si4": "Si16 2.39, Si13 2.40, Si18 2.40, Si110 2.47", "Si110": "Si16 2.40, Si2 2.46, Si4 2.47, Si6 2.47"}, "loewdin_charges_e": {"Si3": -0.18, "Si4": 0.07, "Si110": 0.15, "mean of all atoms": 0.04}, "gap_eV": {"r²SCAN+rVV10": 0.8, "HSE06-D3(BJ)": 1.12}, "band_edges_from_the_vacuum_eV": {"r²SCAN+rVV10": {"highest_filled": -5.12, "lowest_empty": -4.32}, "HSE06-D3(BJ)": {"highest_filled": -5.25, "lowest_empty": -4.12}}, "dipole_e_Å": -0.23}, {"state": "the arriving gas", "is": "a molecule of AlC₃H₉", "lengths_Å": {"Al112–C113": 1.95}, "stiff_vibrations_per_cm": [1443, 1447, 3010, 3071, 3097], "bonded_neighbours_Å": {"Al112": "C121 1.95, C117 1.95, C113 1.95", "C113": "H115 1.09, H116 1.09, H114 1.10, Al112 1.95"}, "loewdin_charges_e": {"Al112": 1.21, "C113": -0.89, "mean of all atoms": 0.03}, "homo_lumo_gap_eV": {"r²SCAN+rVV10": 5.76, "HSE06-D3(BJ)": 6.41}}, {"state": "the path's start", "is": "a minimum", "energy_eV": -1.15, "lengths_Å": {"Al112–Si3": 2.61, "C113–Si110": 3.37, "Al112–C113": 1.99, "Si110–Si4": 2.48}, "stiff_vibrations_per_cm": [1437, 1446, 2990, 3064, 3070], "bonded_neighbours_Å": {"Si3": "Si15 2.35, Si17 2.35, Si14 2.35, Al112 2.61", "Si4": "Si16 2.39, Si13 2.40, Si18 2.40, Si110 2.48", "Si110": "Si16 2.42, Si2 2.46, Si6 2.46, Si4 2.48", "Al112": "C121 1.99, C117 1.99, C113 1.99, Si3 2.61", "C113": "H116 1.09, H115 1.09, H114 1.10, Al112 1.99"}, "loewdin_charges_e": {"Si3": -0.1, "Si4": 0.07, "Si110": 0.2, "Al112": 0.9, "C113": -0.84, "mean of all atoms": 0.04}, "gap_eV": {"r²SCAN+rVV10": 0.83, "HSE06-D3(BJ)": 1.16}, "dipole_e_Å": -0.49}, {"state": "the saddle", "is": "a saddle", "energy_eV": -0.95, "lengths_Å": {"Al112–Si3": 2.59, "C113–Si110": 2.48, "Al112–C113": 2.14, "Si110–Si4": 2.6}, "angles_deg": {"C113–Al112–Si3": 99, "Al112–C113–Si110": 133, "Si4–Si110–C113": 166}, "imaginary_wavenumber_per_cm": 325, "stiff_vibrations_per_cm": [1345, 1407, 3055, 3213, 3231], "bonded_neighbours_Å": {"Si3": "Si17 2.35, Si14 2.35, Si15 2.35, Al112 2.59", "Si4": "Si16 2.37, Si13 2.42, Si18 2.42, Si110 2.60", "Si110": "Si6 2.44, Si2 2.44, Si16 2.55, Si4 2.60", "Al112": "C117 1.97, C121 1.97, C113 2.14, Si3 2.59", "C113": "H116 1.08, H115 1.08, H114 1.08, Al112 2.14"}, "loewdin_charges_e": {"Si3": -0.12, "Si4": 0.07, "Si110": 0.26, "Al112": 0.9, "C113": -0.77, "mean of all atoms": 0.04}, "gap_eV": {"r²SCAN+rVV10": 0.78, "HSE06-D3(BJ)": 1.1}, "dipole_e_Å": -0.17}, {"state": "the path's end", "is": "a minimum", "energy_eV": -2.32, "lengths_Å": {"Al112–Si3": 2.46, "C113–Si110": 1.88, "Al112–C113": 3.97, "Si110–Si4": 2.46}, "stiff_vibrations_per_cm": [1434, 1438, 3023, 3108, 3114], "bonded_neighbours_Å": {"Si3": "Si17 2.34, Si15 2.34, Si14 2.34, Al112 2.46", "Si4": "Si16 2.36, Si13 2.42, Si18 2.42, Si110 2.46", "Si110": "C113 1.88, Si4 2.46, Si2 2.46, Si6 2.47, Si16 2.68", "Al112": "C121 1.95, C117 1.95, Si3 2.46", "C113": "H114 1.09, H116 1.09, H115 1.09, Si110 1.88"}, "loewdin_charges_e": {"Si3": -0.13, "Si4": 0.01, "Si110": 0.42, "Al112": 0.91, "C113": -0.73, "mean of all atoms": 0.04}, "gap_eV": {"r²SCAN+rVV10": 0.71, "HSE06-D3(BJ)": 1.02}, "dipole_e_Å": 0.18}]}, "structures": {"about": "Positions in Å of the reacting groups and the atoms that hold them, with the vacuum along +z. The slab is periodic in its plane, so two bonded atoms may be printed a cell apart. The minima and saddles are r²SCAN+rVV10's.", "the path's start": "Si2 8.95 0.10 17.58; Si3 5.55 1.92 18.04; Si4 12.09 1.92 17.58; Si6 8.95 3.75 17.58; Si13 13.24 -0.13 17.06; Si14 6.61 0.08 17.05; Si15 3.42 1.92 17.05; Si16 9.99 1.93 16.44; Si17 6.61 3.77 17.05; Si18 13.24 3.97 17.06; Si110 9.98 1.92 18.87; Al112 5.55 1.92 20.65; C113 7.49 1.93 21.13; H114 7.61 1.93 22.22; H115 8.00 1.04 20.75; H116 7.99 2.82 20.75; C117 4.59 0.25 21.14; H118 4.53 0.15 22.23; H119 3.57 0.24 20.76; H120 5.11 -0.64 20.76; C121 4.58 3.59 21.14; H122 5.10 4.48 20.77; H123 3.56 3.59 20.76; H124 4.52 3.69 22.23", "the saddle": "Si2 8.95 0.12 17.54; Si3 5.58 1.92 18.01; Si4 12.02 1.92 17.63; Si6 8.95 3.72 17.54; Si13 13.22 -0.11 17.09; Si14 6.62 0.07 17.02; Si15 3.42 1.92 17.07; Si16 9.99 1.92 16.42; Si17 6.62 3.78 17.02; Si18 13.22 3.95 17.09; Si110 9.79 1.92 18.96; Al112 5.88 1.93 20.59; C113 8.01 1.94 20.69; H114 8.42 1.88 21.70; H115 8.04 1.02 20.12; H116 8.07 2.90 20.20; C117 5.20 0.22 21.30; H118 5.39 0.14 22.37; H119 4.12 0.14 21.16; H120 5.66 -0.65 20.82; C121 5.19 3.64 21.30; H122 5.64 4.51 20.82; H123 4.11 3.71 21.15; H124 5.38 3.72 22.37", "the path's end": "Si2 9.00 0.17 17.65; Si3 5.56 1.93 17.82; Si4 11.99 1.92 17.65; Si6 9.00 3.67 17.65; Si13 13.20 -0.09 17.09; Si14 6.67 0.04 17.01; Si15 3.36 1.92 17.03; Si16 9.98 1.92 16.40; Si17 6.67 3.81 17.01; Si18 13.20 3.94 17.09; Si110 9.98 1.92 19.08; Al112 6.11 1.93 20.21; C113 10.00 1.92 20.96; H114 10.62 1.10 21.32; H115 9.00 1.80 21.38; H116 10.42 2.86 21.33; C117 6.27 0.22 21.13; H118 6.85 0.28 22.05; H119 5.27 -0.14 21.41; H120 6.70 -0.56 20.50; C121 6.36 3.63 21.14; H122 6.75 4.42 20.49; H123 5.40 3.99 21.52; H124 7.03 3.54 22.00"}, "run_times": ["relaxations with the learned potential PET-MAD and D3(BJ) (111 atoms): 31 s on 8 vCPUs (AMD EPYC).", "search for the step's paths with the learned potential PET-MAD and D3(BJ) (124 atoms): 2,661 s on 16 vCPUs (AMD EPYC).", "r²SCAN+rVV10 relaxation in our DFT code, with the learned potential PET-MAD choosing the steps, 4 runs (111 to 124 atoms): 46 to 264 s each on 16 vCPUs (AMD EPYC, AMD EPYC 9755, Intel Xeon).", "r²SCAN+rVV10 single point in our DFT code, with a search for lower electronic states, 7 runs (111 to 124 atoms): 126 to 378 s each on 16 vCPUs (AMD EPYC, Intel Xeon, Intel Xeon 6975P-C).", "r²SCAN+rVV10 relaxation of a molecule in our DFT code, with the learned potential PET-MAD choosing the steps (13 atoms): 23 s on 8 vCPUs (AMD EPYC).", "r²SCAN+rVV10 single point of a molecule in our DFT code, with a search for lower electronic states (13 atoms): 24 s on 8 vCPUs (AMD EPYC).", "r²SCAN+rVV10 search for saddles and their ends in our DFT code, with the learned potential PET-MAD choosing the steps (124 atoms): 1,020 s on 16 vCPUs (AMD EPYC).", "rev-vdW-DF2 single point in our DFT code, with a search for lower electronic states, 2 runs (111 to 124 atoms): 88 to 318 s each on 16 vCPUs (AMD EPYC, AMD EPYC 9755).", "RPBE single point in our DFT code, with a search for lower electronic states, 2 runs (111 to 124 atoms): 73 to 195 s each on 16 vCPUs (AMD EPYC, AMD EPYC 9755).", "HSE06-D3(BJ) single point in our DFT code, with a search for lower electronic states (124 atoms): 20 s on one H100.", "rev-vdW-DF2 single point of a molecule in our DFT code, with a search for lower electronic states (13 atoms): 16 s on 8 vCPUs (AMD EPYC).", "RPBE single point of a molecule in our DFT code, with a search for lower electronic states (13 atoms): 10 s on 8 vCPUs (AMD EPYC).", "HSE06-D3(BJ) single point of a molecule in our DFT code, with a search for lower electronic states (13 atoms): 24 s on 8 vCPUs (AMD EPYC).", "HSE06-D3(BJ) single point in our DFT code, with a search for lower electronic states (111 atoms): 20 s on one H200.", "rev-vdW-DF2 single points on 3 structures in our DFT code, with a search for lower electronic states (124 atoms): 352 s on 16 vCPUs (AMD EPYC).", "RPBE single points on 3 structures in our DFT code, with a search for lower electronic states (124 atoms): 312 s on 16 vCPUs (AMD EPYC).", "HSE06-D3(BJ) single points on 3 structures in our DFT code, with a search for lower electronic states (124 atoms): 68 s on one H100.", "r²SCAN+rVV10 force constants by finite differences in our DFT code, 4 runs (111 to 124 atoms): 560 to 3,038 s each on 16 vCPUs (AMD EPYC, Intel Xeon).", "r²SCAN+rVV10 force constants by finite differences in our DFT code (13 atoms): 178 s on 8 vCPUs (AMD EPYC)."]}